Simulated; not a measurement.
{"formula": "ScMn4Si2", "space_group": "Cmmm", "property": "electric field gradients and quadrupole couplings", "method": {"name": "r²SCAN", "program": "dft", "known_error": "In our tests on 74 crystals, none a known magnet or with a U, 83 quadrupole couplings lay typically 10% from the measured ones, but small ones can be far off, and in four salts with nearly degenerate d orbitals Fe's Mössbauer splittings were mostly 1.6 to 3 times too large."}, "notes": ["The gradients are for atoms at rest. Vzz is the tensor's principal value of largest size. A coupling is the size of eQVzz/h, for the isotope's tabulated quadrupole moment Q (Stone, IAEA, INDC(NDS)-0833, 2021). A site's number counts its element's sites in the structure's order.", "The gradients are those of the magnetic state, whose order, uneven filling of the orbitals or slight distortion can give a site a gradient or an asymmetry that the structure's symmetry forbids. Where it makes a site's atoms differ, the largest is given. An NQR line leaves out the hyperfine field of that order, which would split it.", "The remaining notes are on the crystal's structure and ground state.", "r²SCAN can give a metal moments that are too large, or that the real one lacks, and can choose the wrong order.", "r²SCAN's large moments on Mn made several metals' volumes over 5% too large in our tests."], "caution": "Some of these results are doubtful; see the notes after them.", "values": {"sites": {"Sc": {"Vzz_1e21_V_per_m2": -0.81, "asymmetry": 0.57, "Vzz_axis": "along b", "isotope": "45Sc", "quadrupole_coupling_size_MHz": 4.32, "highest_NQR_line_MHz": 0.895}, "Mn1": {"Vzz_1e21_V_per_m2": -2.62, "asymmetry": 0.14, "isotope": "55Mn", "quadrupole_coupling_size_MHz": 20.9, "highest_NQR_line_MHz": 6.25}, "Mn2": {"Vzz_1e21_V_per_m2": -2.79, "asymmetry": 0.51, "isotope": "55Mn", "quadrupole_coupling_size_MHz": 22.3, "highest_NQR_line_MHz": 6.39}, "Si": {"Vzz_1e21_V_per_m2": 1.09, "asymmetry": 0.08}}}, "structure": {"cell": {"a": 3.736, "b": 14.125, "c": 3.874}, "sites": [["Sc", "2a", 0, 0, 0], ["Mn", "4i", 0, 0.3156, 0], ["Mn", "4j", 0, 0.1868, 0.5], ["Si", "4j", 0, 0.4181, 0.5]], "relaxed_in": "r²SCAN", "starting_structure": "a guess, made by putting other elements into a structure that a learned potential had relaxed, and scaling its cell"}, "ground_state": {"method": "r²SCAN", "program": "dft", "energy_above_hull_meV_per_atom": 81, "magnetic_order": "antiferromagnetic"}, "notes_on_the_results": {"notes": ["At Mn1, Mn2 and Si, a coarser mesh of k-points may change the gradient by up to a quarter, or by 0.04 × 10²¹ V/m² where it is small.", "The remaining notes are on the crystal's structure and ground state.", "Another structure of this formula, one built by analogy with a form of ScFe₄Si₂, in space group P4_2/mnm, lies 47 meV per atom below the crystal."]}, "run_times": {"this_property": ["r²SCAN single point with electric field gradients, 2 runs (14 atoms, spin-polarised): 41 s (462 k-points) and 57 s (936 k-points) on 16 vCPUs (Intel Xeon)."]}}